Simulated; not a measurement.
{"formula": "Ho3GaS6", "space_group": "Cmc2_1", "property": "electronic permittivity and Born charges", "method": {"name": "HSE06 perturbation theory, with the ions held, on the structure from r²SCAN", "program": "our DFT code", "known_error": "In our tests of HSE06 on 19 crystals without moments, the electronic permittivity was typically 2% from the measured one, and at worst 35% too low, but no tested crystal had 4f in the core."}, "notes": ["The indices and the reflectance, at normal incidence, hold well below the gap and above the vibrations, and the polarisability is by Clausius and Mossotti's relation. A single permittivity is a mean over directions, and the single index and the reflectance follow from the mean electronic permittivity. The principal indices are listed lowest first, and the birefringence is their spread.", "Tensors have x along a and y in the plane of a and b, and a Born tensor is that of the atom at its site's listed position, with a row for each direction of the field. An element's sites are numbered in the structure's order.", "The structure's stability wasn't tested in HSE06.", "The remaining notes are on the crystal's structure and ground state.", "Ho is calculated as trivalent, with its 4f electrons held in the core, so their moment and levels are left out. Its PAW file is pslibrary's, regenerated with an added f projector that was set by agreement with VASP.", "The gap in r²SCAN is usually too narrow, but the 4f levels that are left out, above all Pr's and Tb's, can really lie inside a wide gap, and make the real one narrower still."], "caution": "Some of these results are doubtful; see the notes after them.", "structure": {"cell": {"a": 10.622, "b": 13.193, "c": 6.415}, "sites": [["Ho", "4a", 0, 0.0978, 0], ["Ho", "8b", 0.1848, 0.4006, 0.0896], ["Ga", "4a", 0, 0.299, 0.626], ["S", "4a", 0, 0.2826, 0.275], ["S", "4a", 0, 0.4595, 0.7714], ["S", "8b", 0.1627, 0.0307, 0.2936], ["S", "8b", 0.1656, 0.2325, 0.8054]], "relaxed_in": "r²SCAN", "starting_structure": "a calculated one from the Materials Project"}, "values": {"electronic_permittivity": 5.75, "refractive_index": 2.4, "principal_refractive_indices": [2.367, 2.404, 2.422], "birefringence": 0.055, "reflectance_below_the_gap": 0.169, "electronic_polarisability_Å3_per_formula_unit": 32.9, "electronic_permittivity_tensor": [[5.78, 0, 0], [0, 5.6, 0], [0, 0, 5.87]], "born_charges_e": [{"site": "Ho1", "mean": 3.63, "tensor": [[3.73, 0, 0], [0, 3.59, -0.29], [0, -0.1, 3.57]]}, {"site": "Ho2", "mean": 3.81, "tensor": [[4.1, 0.32, 0.25], [0.09, 3.66, -0.04], [0.02, -0.08, 3.68]]}, {"site": "Ga", "mean": 2.61, "tensor": [[2.3, 0, 0], [0, 2.37, -0.17], [0, 0.01, 3.17]]}, {"site": "S1", "mean": -2.28, "tensor": [[-1.96, 0, 0], [0, -2.06, 0.02], [0, 0.18, -2.83]]}, {"site": "S2", "mean": -2.32, "tensor": [[-2.34, 0, 0], [0, -2.47, 0.31], [0, 0.34, -2.15]]}, {"site": "S3", "mean": -2.44, "tensor": [[-2.73, -0.08, -0.46], [0.01, -1.98, -0.11], [-0.2, -0.09, -2.6]]}, {"site": "S4", "mean": -2.2, "tensor": [[-2.23, 0.36, 0.09], [0.46, -2.4, -0.24], [0.27, -0.2, -1.96]]}]}, "ground_state": {"method": "r²SCAN", "program": "our DFT code", "energy_above_hull_meV_per_atom": 0, "magnetic_order_without_4f_moments": "none"}, "notes_on_the_results": {"notes": ["The field's k-mesh was a little too coarse. So HSE06's response is corrected by two thirds of the change that r²SCAN shows from that mesh to a converged one, since HSE06's electronic permittivity changed by about that share in our tests. Uncorrected, the mean electronic permittivity is 5.67."]}, "run_times": {"this_property": ["Our DFT code, HSE06 single point (20 atoms, 16 k-points): 91 s on 16 vCPUs (AMD EPYC).", "Our DFT code, HSE06 DFPT permittivity and Born charges with their ground state (20 atoms, 16 k-points): 31 min on 32 vCPUs (Intel Xeon).", "Our DFT code, r²SCAN DFPT permittivity and Born charges with their ground state (20 atoms, 16 k-points): 88 s on 16 vCPUs (Intel Xeon).", "Our DFT code, r²SCAN DFPT permittivity and Born charges with their ground state (20 atoms, 48 k-points, 288-point k-mesh for the field's response in a reduced basis): 77 s on one H100 GPU.", "Together these used 17 vCPU-hours and 77 s of an H100."]}}